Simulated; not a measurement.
{"formula": "Y3PdSi2", "space_group": "Pnma", "property": "electric field gradients and quadrupole couplings", "method": {"name": "r²SCAN", "program": "our DFT code", "known_error": "In our tests on 74 crystals, none a known magnet or with a U, 83 quadrupole couplings lay typically 10% from the measured ones, but small ones can be far off, and in four salts with nearly degenerate d orbitals Fe's Mössbauer splittings were mostly 1.6 to 3 times too large."}, "notes": ["The gradients are for atoms at rest. Vzz is the tensor's principal value of largest size. A coupling is the size of eQVzz/h, for the isotope's tabulated quadrupole moment Q (Stone, IAEA, INDC(NDS)-0833, 2021). A site's number counts its element's sites in the structure's order.", "The gradient at Pd is what is left of large parts that cancel. In our repeats of gradients over 0.3 × 10²¹ V/m² that passed our other checks, our DFT code's and VASP's sizes differed by over a quarter at 3 of 36 sites of Pd and 12 of 55 of Pt.", "The gradients are those of the magnetic state, whose order, uneven filling of the orbitals or slight distortion can give a site a gradient or an asymmetry that the structure's symmetry forbids. Where it makes a site's atoms differ, the largest is given. An NQR line leaves out the hyperfine field of that order, which would split it."], "caution": "Some of these results are doubtful; see the notes after them.", "structure": {"cell": {"a": 11.467, "b": 4.232, "c": 11.343}, "sites": [["Y", "4c", 0.0563, 0.25, 0.1248], ["Y", "4c", 0.2138, 0.25, 0.8053], ["Y", "4c", 0.378, 0.25, 0.0601], ["Pd", "4c", 0.1276, 0.25, 0.3696], ["Si", "4c", 0.3094, 0.25, 0.4989], ["Si", "4c", 0.4831, 0.25, 0.812]], "relaxed_in": "r²SCAN", "starting_structure": "a calculated one from the Alexandria database"}, "values": {"sites": {"Y1": {"Vzz_1e21_V_per_m2": -3.17, "asymmetry": 0.98}, "Y2": {"Vzz_1e21_V_per_m2": -6.02, "asymmetry": 0.99}, "Y3": {"Vzz_1e21_V_per_m2": 4.47, "asymmetry": 0.28}, "Pd": {"Vzz_1e21_V_per_m2": 19.1, "asymmetry": 0.2, "Vzz_axis": "at 87° to its shortest bond (to Si)", "isotope": "105Pd", "quadrupole_coupling_size_MHz": 306, "highest_NQR_line_MHz": 90.9}, "Si1": {"Vzz_1e21_V_per_m2": -1.68, "asymmetry": 0.99}, "Si2": {"Vzz_1e21_V_per_m2": 0.88, "asymmetry": 0.85}}}, "ground_state": {"method": "r²SCAN", "program": "our DFT code", "energy_above_hull_meV_per_atom": 6, "magnetic_order": "ferromagnetic", "kind_of_order_is_decided_in_this_method": false}, "notes_on_the_results": {"notes": ["By Löwdin's projections, Pd's d orbitals hold 9.25 electrons, and dxy + dx²−y² − (dxz + dyz)/2 − dz² is −0.04, with z along the axis of Vzz. These counts move charge from anions to cations, so they compare only between sites with like neighbours, and to about 0.03 electron. A positive imbalance makes Vzz more positive, but uneven p orbitals, which aren't counted, often outweigh it.", "At Y1, Y2, Y3, Si1 and Si2, a coarser mesh of k-points may change the gradient by up to a quarter, or by 0.04 × 10²¹ V/m² where it is small.", "Where the asymmetry is near 1, Vzz's sign and axis say little.", "The remaining notes are on the crystal's structure and ground state.", "The magnetic order is undecided, since a rougher run with opposed spins, which are slight within the atomic spheres, ended near or below parallel spins and wasn't followed up. DFT often gives a metal weak moments that the real one lacks, so this one's may not be real."]}, "run_times": {"this_property": ["Our DFT code, r²SCAN single point with electric field gradients, 2 runs (24 atoms, spin-polarised): 72 s (144 k-points) and 2.0 min (320 k-points) on 16 vCPUs (AMD EPYC).", "Our DFT code, r²SCAN single point (24 atoms, 144 k-points, spin-polarised): 97 s on 16 vCPUs (AMD EPYC).", "Together these used 77 vCPU-minutes."]}}